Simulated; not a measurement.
{"formula": "YSc3C2Se2", "space_group": "P3m1", "property": "orbital make-up of the electronic states", "method": {"name": "r²SCAN, with Löwdin's projections of the states", "program": "our DFT code", "known_error": "In our tests on 61 crystals, our DFT code and VASP agreed within 0.05 eV on a centre and 1 point on a share nine times in ten, but another choice of orbitals often changes a share by 10 to 60% of itself, and typically moves a centre by 0.1 eV, or by 0.3 for an early metal's d and 0.7 for a metal's p."}, "notes": ["Our DFT code projects the states on free atoms' orbitals, made orthogonal by Löwdin's method, and our own script averages over energy, so counts and shares are approximate.", "A shell's centre is the mean energy of the middle 80% of its filled states, over all its element's atoms, and its marks are the means around their 10% and 90% points. Its count includes its share of the bonds, so a formally empty shell has one too.", "Energies are from the Fermi level, and states are counted down to −17 eV. A shell may have gaps between its marks, so its centre is a mean and needn't be a level. Weight in a distant band can pull a mark far out, and the centre too.", "Densities of states are of both spins, and are converged to about 5%, except beside narrow peaks and in dips. Those at the Fermi level are averaged over about 0.1 eV, so beside a steep edge they take in its tail.", "The rest of the states lies in shells that aren't named, such as most elements' outer s, or in no orbital, as between the atoms. Most metals' empty p shells aren't projected on, so their neighbours' counts and shares take in part of that weight.", "The d shells of Y and Sc are wide enough to take in part of the neighbours' states, so their weight in the filled states and at the Fermi level can be too high.", "These states are calculated without spin–orbit coupling, which would split Se 4p."], "caution": "The crystal's structure or ground state is in some doubt; see the notes after the results.", "structure": {"cell": {"a": 3.576, "c": 12.533}, "sites": [["Y", "1a", 0, 0, 0], ["Sc", "1a", 0, 0, 0.3099], ["Sc", "1b", "1/3", "2/3", 0.5009], ["Sc", "1b", "1/3", "2/3", 0.7957], ["C", "1c", "2/3", "1/3", 0.4058], ["C", "1c", "2/3", "1/3", 0.8923], ["Se", "1a", 0, 0, 0.6487], ["Se", "1b", "1/3", "2/3", 0.1636]], "relaxed_in": "r²SCAN", "starting_structure": "a calculated one from the Open Quantum Materials Database"}, "values": {"filled_shells": {"Y 4d": {"electrons_per_atom": 1.9, "centre_eV": null, "lower_mark_eV": null, "upper_mark_eV": -1.2}, "Sc 3d": {"electrons_per_atom": 1.7, "centre_eV": null, "lower_mark_eV": null, "upper_mark_eV": -1.2}, "C 2p": {"electrons_per_atom": 3.5, "centre_eV": -1.67, "lower_mark_eV": -2.9, "upper_mark_eV": -1.1}, "Se 4p": {"electrons_per_atom": 4.7, "centre_eV": -3.49, "lower_mark_eV": -4.9, "upper_mark_eV": -1.7}}, "states_at_the_fermi_level_per_eV_per_atom": 0.035, "mean_states_per_eV_per_atom_in_ranges_from_the_fermi_level": {"−1.5 to 0 eV": 0.55, "−0.3 to 0 eV": 0.025, "0 to 0.3 eV": 0.068, "0 to 1.5 eV": 0.29}, "shares_at_the_fermi_level_percent": {"Sc 3d": 49, "Y 4d": 18, "Se 4p": 18, "C 2p": 12, "the rest": 3}, "states_at_the_fermi_level_per_eV_per_atom_of_its_element": {"Y 4d": 0.051, "Sc 3d": 0.045, "C 2p": 0.017, "Se 4p": 0.024}}, "ground_state": {"method": "r²SCAN", "program": "our DFT code", "energy_above_hull_meV_per_atom": 28, "magnetic_order": "none"}, "notes_on_the_results": {"notes": ["Part of Y 4d lies far down, among the s bands, which pull its lower mark down to −10.1 eV, and can pull its centre too, which comes out at −3.18 eV, so neither is given as a value.", "Part of Sc 3d lies far down, among the s bands, which pull its lower mark down to −8.1 eV, and can pull its centre too, which comes out at −2.61 eV, so neither is given as a value.", "Within 1.5 eV of the Fermi level the density of states, per eV and atom and averaged over about 0.1 eV, is highest (1.81) at −1.35 eV. It stays above half of that from −1.58 to −1.12 eV, which reaches beyond those 1.5 eV. Within 1.5 eV of the Fermi level it is lowest (0.022) at −0.10 eV.", "The remaining notes are on the crystal's structure and ground state.", "The ground state's bands, in r²SCAN, touch or overlap only slightly, and that functional can close a real gap."]}, "run_times": {"this_property": ["Our DFT code, r²SCAN single point with density of states (8 atoms, 363 k-points, 2,646-point k-mesh for the density of states): 21 s on 16 vCPUs (AMD EPYC)."]}}